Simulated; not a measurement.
{"formula": "Ni5Cu2Al", "space_group": "Pbam", "property": "relaxed structure and formation energy", "method": {"name": "r²SCAN", "program": "dft", "known_error": "On magnetic metals in our tests, it missed measured formation enthalpies by 0.08 eV per atom and volumes by 2% on average. Its competing phases and elements may have used any of our builds. Put on one zero, their energies agreed within 0.13 meV per atom in nine of ten, but about one magnetic run in fifty ended in another state."}, "notes": ["A learned potential took the relaxation's first steps, and DFT finished it. No distortion of lower symmetry was looked for, except any that an order of spins or orbitals brings, so the crystal may be unstable against one.", "The hull is built from a list of measured and predicted phases of these elements, in the same method. Most of those were relaxed by a learned potential and then loosely by DFT, which in a few left the potential's cell as it was.", "In our tests the cohesive energies of 22 transition metals missed by 0.4 eV per atom on average, and a compound carries its elements' errors in proportion.", "The states at the Fermi level are averaged over about 0.1 eV.", "A label such as Ni1 counts that element's sites, in the structure's order.", "The formation energy is relative to ferromagnetic fcc Ni, fcc Cu and fcc Al."], "caution": "Some of these results are doubtful; see the notes after them.", "structure": {"cell": {"a": 4.946, "b": 9.89, "c": 3.576}, "sites": [["Ni", "2a", 0, 0, 0], ["Ni", "4g", 0.0149, 0.2499, 0], ["Ni", "4h", 0.2383, 0.6242, 0.5], ["Cu", "4h", 0.2346, 0.8721, 0.5], ["Al", "2c", 0, 0.5, 0]], "relaxed_in": "r²SCAN", "before_relaxation": {"source": "a calculated one from the Alexandria database", "space_group": "Pbam", "cell": {"a": 5.017, "b": 10.01, "c": 3.606}, "sites": [["Ni", "2a", 0, 0, 0], ["Ni", "4g", 0.0158, 0.2505, 0], ["Ni", "4h", 0.2378, 0.6237, 0.5], ["Cu", "4h", 0.2345, 0.8719, 0.5], ["Al", "2c", 0, 0.5, 0]]}}, "values": {"formation_energy_eV_per_atom": -0.137, "energy_above_hull_meV_per_atom": 75, "cohesive_energy_eV_per_atom": 4.47, "band_gap_eV": 0.0, "states_at_fermi_level_per_eV_per_atom": 0.67, "unenhanced_sommerfeld_coefficient_mJ_per_K2_per_mol_of_atoms": 1.58, "density_g_per_cm3": 8.5, "volume_Å3_per_atom": 10.93, "magnetic_order": "ferromagnetic", "kind_of_order_is_decided_in_this_method": true, "net_moment_μB_per_formula_unit": 1.16, "dimensions_of_bonding": 3, "is_polar": false, "nearest_neighbours_Å": {"Ni–Cu": 2.45, "Ni–Al": 2.47, "Ni–Ni": 2.47}, "neighbours": {"Ni1": "6 Ni (2 at 2.47 and 4 at 2.53 Å), 2 Al at 2.47 Å and 4 Cu at 2.48 Å [cuboctahedron]", "Ni2": "7 Ni (3 at 2.47, 2 at 2.50 and 2 at 2.51 Å), 1 Al at 2.47 Å and 4 Cu at 2.49 Å [cuboctahedron]", "Ni3": "4 Cu (2 at 2.45, 1 at 2.49 and 1 at 2.50 Å), 2 Al at 2.47 Å and 6 Ni (2 at 2.50, 2 at 2.51 and 2 at 2.53 Å) [cuboctahedron]", "Cu": "10 Ni at 2.45 to 2.50 Å and 2 Al at 2.55 Å [cuboctahedron]", "Al": "8 Ni at 2.47 Å and 4 Cu at 2.55 Å [cuboctahedron]"}, "shortest_distances_of_other_pairs_Å": {"Cu–Cu": 3.43, "Al–Al": 3.58}, "lowest_mixture_of_other_formulas": [{"formula": "Ni3Al", "space_group": "Pm-3m", "share_of_atoms": 0.5, "formation_energy_eV_per_atom": -0.424, "structure_is_from": "the Materials Project"}, {"formula": "Cu", "share_of_atoms": 0.25}, {"formula": "Ni", "share_of_atoms": 0.25}], "energy_above_that_mixture_meV_per_atom": 75}, "notes_on_the_results": {"notes": ["Another structure of this formula, one from Alexandria in space group I4/mmm, lies 42 meV per atom below the crystal. That structure has a formation energy of −0.179 eV per atom and 11.0 Å³ per atom, and is listed with 8 atoms in its primitive cell. On its own mesh of k-points, that structure's gap is zero in r²SCAN.", "DFT often gives a metal weak moments that the real one lacks, so this one's may not be real."]}, "run_times": {"relaxation_and_ground_state": ["The learned potential PET-OMat, first guess at the structure, which DFT may not use (16 atoms): 11 s on 4 vCPUs (AMD EPYC).", "r²SCAN single point, 2 runs (16 atoms): 24 s (60 k-points, spin-polarised) and 35 s (180 k-points, light settings) on 4 vCPUs (Intel Xeon).", "r²SCAN single point, 8 runs (16 atoms): from 9 s (180 k-points, spin-polarised, light settings) to 34 s (512 k-points, spin-polarised) on 16 vCPUs (Intel Xeon), summing to 3.3 min.", "r²SCAN relaxation, 2 runs (16 atoms): 31 s (216 k-points, spin-polarised, 5 steps) and 34 s (512 k-points, 4 steps) on 16 vCPUs (Intel Xeon).", "r²SCAN single point with band energies (16 atoms, 512 k-points, bands at 240 k-points, spin-polarised): 2.1 min on 16 vCPUs (Intel Xeon).", "Together these used 1.8 vCPU-hours."]}}